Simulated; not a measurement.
{"formula": "NaZnP", "space_group": "P4/nmm", "property": "effective masses", "method": {"name": "r²SCAN without spin–orbit coupling or phonons, as the bare bands' conductivity masses, averaged over each edge's carriers at 300 K", "program": "The DFT code and BoltzTraP2 26.3.1", "known_error": "In our tests against HSE06 with spin–orbit coupling, r²SCAN's mean masses were 8% off for the electrons of 12 semiconductors and 13% off for the holes of nine, which were mostly too light."}, "notes": ["A carrier's mass is the harmonic mean over directions.", "The distance to the next band is the least at one k-point, among the states within 0.1 eV of the edge.", "Spin–orbit coupling splits a degenerate valence top, and can make the holes' density-of-states mass lighter.", "The remaining notes are on the crystal's structure and ground state.", "A real form can lie above another if it is made at high pressure or temperature. DFT can also misrank two forms, as r²SCAN puts rutile above anatase, and hcp Co above bcc.", "The gap in r²SCAN is typically 20 to 30% too narrow, by our tests."], "caution": "The crystal's structure or ground state is in some doubt; see the notes after the results.", "structure": {"origin_choice": 2, "cell": {"a": 4.03, "c": 6.864}, "sites": [["Na", "2c", 0.25, 0.25, 0.3552], ["Zn", "2a", 0.75, 0.25, 0], ["P", "2c", 0.25, 0.25, 0.7886]], "relaxed_in": "r²SCAN", "starting_structure": "a calculated one from the Materials Project"}, "values": {"electron_mass_mₑ": 0.28, "electron_masses_by_direction_mₑ": {"in the ab plane": 0.19, "along c": 4.5}, "electron_density_of_states_mass_mₑ": 0.5, "effective_density_of_conduction_states_at_300_K_per_cm3": 9e+18, "conduction_bottom_at": "Γ", "distance_to_the_next_conduction_band_eV": 0.46, "hole_mass_mₑ": 0.45, "hole_masses_by_direction_mₑ": {"in the ab plane": 0.32, "along c": 2.8}, "hole_density_of_states_mass_mₑ": 2.1, "effective_density_of_valence_states_at_300_K_per_cm3": 7.4e+19, "valence_top_at": "Γ", "distance_to_the_next_valence_band_eV": 0.0}, "ground_state": {"method": "r²SCAN", "program": "dft", "energy_above_hull_meV_per_atom": 21, "magnetic_order": "none"}, "notes_on_the_results": {"notes": ["Two bands meet at the valence top.", "The remaining notes are on the crystal's structure and ground state.", "The crystal lies 21 meV per atom above another structure of this formula, one built by analogy with a form of KZnP, in space group P6_3/mmc."]}, "run_times": {"this_property": ["r²SCAN single point with band energies, 7 runs (6 atoms, 96 k-points): from 4 s (bands at 1 k-point) to 9 s (bands at 320 k-points) on 4 vCPUs (AMD EPYC), summing to 53 s.", "BoltzTraP2, band interpolation and Boltzmann transport (6 atoms, 4 bands, 681 irreducible k-points): 43 s on 4 vCPUs (AMD EPYC).", "Together these used 6.4 vCPU-minutes."]}}